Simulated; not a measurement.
{"material": "amorphous Si₂N₂O", "defect": "La in place of Si", "method": "These results are calculated by density functional theory, in the hybrid HSE06 unless a key names another functional. The film is modelled by 6 periodic cells, with no surface, which were chosen from 32 for a low energy, a wide gap and few dangling bonds. First the learned potential PET-MAD-S 1.6 quenched 1 from the melt at about 60 K/ps, with springs to keep hot anions from pairing; learned NEP potentials quenched 5 from the melt at about 4 K/ps and a chosen density, with springs against gas molecules, and the learned PET-MAD-S 1.6 annealed those. r²SCAN then aged each by keeping whichever of over 100 local disturbances lowered it, and r²SCAN+rVV10 relaxed it to zero stress. Plain r²SCAN then relaxed its atoms once more. Each site is a random Si atom of a cell. The film only relaxes about the defect, and isn't melted or annealed with it, so an impurity that was there during growth may be bonded otherwise. Our plane-wave PAW DFT code relaxed each charge at fixed volume and spin, first in r²SCAN (500 eV) from distorted starts and from the neighbouring charges' structures, and then in HSE06 (450 eV) from the best of those, at the k-point (¼, ¼, ¼), with Γ too for the band edges. Spin–orbit coupling and zero-point motion are left out. Charged cells have Kumagai and Oba's correction, and vertical levels that of Gake et al., both in our own code, with the film's dielectric constants from perturbation theory in r²SCAN, at Γ in one to three of its cells.", "known_error": "In our tests, mostly on vacancies, H and main-group guests in oxides and nitrides, a site's thermodynamic level in HSE06 moved by 0.05 eV in VASP at the same structures (root mean square), by 0.2 in a cell four times as large, and by 0.2 with 60% more starts, which moved a mean of six sites by 0.1. Most hardly moved, and a few by 1 eV or more. Those starts moved HSE06's vertical levels by 0.4 eV, and formation energies in both HSE06 and r²SCAN by 0.2, apart from two sites in Si₃N₄. Where we compared them, HSE06's gaps of such cells lay from about 1.5 eV under measured ones (SiO₂ and AlN) to about 1 over (Nb₂O₅), so whether a level near an edge is in a real film's gap isn't settled.", "check_against_measurements": "We found no measured level of an identified defect in an amorphous nitride. In HSE06, eleven vertical levels in amorphous oxides were 0.9 eV from measured absorption, photoemission and detrapping energies (root mean square), which misses our bar of 0.6, though an absorption also has the attraction that these leave out. The error in a change was 1.2 eV, against 2.1 for predicting none. HSE06's thermodynamic levels in two silicate glasses failed against redox potentials in melts: under 80% of pairs were in order, and changes were worse than predicting none. A melt compensates each charge and these cells don't, and the errors follow the defect's charge, by about 1 eV for each unit.", "definitions": "A level is the Fermi level at which two relaxed charges are equal in energy, whatever barrier lies between them. A vertical level keeps the atoms of its first charge, and has no attraction between electron and hole. Each method's edges are its own highest filled and lowest empty levels of the same cell with nothing added. They can be tail states, and they and the film's own traps can lie on the miscoordinated atoms that a fast quench leaves. U is the level at which a charge gains an electron less that at which it loses one. It is given only at sites where every carrier is on or beside the defect, and the spin on the La changes in both steps with no bond between anions made or broken, so its mean needn't be the difference of the mean levels. A carrier counts as spread if under about half of it lies in a sphere of 15 atoms' volume. So small a cell can't hold a shallow, hydrogen-like state. A state with no unpaired electron is spin-restricted. Each method has its own state of each charge, which is the lowest that it found, except that one with a spread carrier has to be 0.7 eV lower to count, and one with a carrier trapped elsewhere 0.5 eV. Charges that weren't tried can be lower, as the film itself can trap further carriers. A bond is any contact within 0.45 Å of the covalent radii's sum that no third atom bridges at over 80°. Formation energies have the Fermi level at the method's own valence edge, and exchange atoms with double hcp La and Si. They leave out what the glass itself gained, where undoing the defect shows a gain. If the La held all the change, its formal valence would be the charge plus 4. An atom's spin or share is that in its Voronoi cell.", "charges_tried": ["0", "−1"], "site": "4 of 6", "place_angstrom": [6.85, 9.4, 3.58], "bonds_of_the_Si_that_was_there_in_r2scan": "N at 1.72, N at 1.73, N at 1.74, N at 1.79 Å", "the_host_cells_atoms_by_number_of_bonds_in_r2scan": {"N": {"2": 1, "3": 42, "4": 1}, "O": {"2": 21, "3": 1}, "Si": {"4": 43, "5": 1}}, "structure_before_relaxing_made_from_the_r2scan_host": {"lattice_angstrom": [[10.914, -0.054, 0.13], [-0.053, 10.966, 0.241], [0.13, 0.241, 10.804]], "positions_angstrom": {"N1": [7.07, 7.89, 7.65], "N2": [8.35, 8.56, 3.06], "N3": [9.15, 5.31, 3.82], "N4": [4.66, 2.95, 1.29], "N5": [0.16, 7.31, 9.92], "N6": [0.18, 7.77, 3.77], "N7": [9.4, 1.36, 2.13], "N8": [4.72, 7.59, 9.45], "N9": [7.15, 4.11, 5.3], "N10": [1.96, 6.48, 0.44], "N11": [10.13, 6.5, 1.86], "N12": [2.48, 6.41, 8.42], "N13": [0.32, 10.53, 9.38], "N14": [7.04, 9.57, 5.29], "N15": [10.69, 0.41, 7.08], "N16": [4.58, 2.88, 9.33], "N17": [0.65, 8.8, 1.21], "N18": [1.11, 5.06, 3.79], "N19": [4.57, 0.67, 7.57], "N20": [6.7, 1.43, 5.86], "N21": [6.26, 9.37, 9.93], "N22": [10.74, 10.15, 3.73], "N23": [9.74, 8.45, 8.15], "N24": [2.72, 9.41, 2.91], "N25": [6.81, 4.29, 10.28], "N26": [9.08, 0.67, 4.9], "N27": [0.22, 2.04, 4.36], "N28": [8.83, 8.58, 10.92], "N29": [4.14, 2.86, 6.56], "N30": [2.09, 1.67, 8.58], "N31": [4.63, 4.91, 4.65], "N32": [6.81, 4.12, 2.55], "N33": [9.22, 5.74, 6.67], "N34": [9.28, 2.9, 6.58], "N35": [4.42, 7.42, 1.33], "N36": [1.86, 0.17, 0.3], "N37": [9.03, 4.03, 0.93], "N38": [4.16, 11.0, 5.42], "N39": [3.83, 0.69, 2.48], "N40": [4.1, 5.25, 10.42], "N41": [7.07, 0.14, 3.15], "N42": [5.15, 9.08, 3.41], "N43": [2.75, 3.19, 3.56], "N44": [4.99, 5.14, 7.8], "O45": [4.12, 9.87, 0.55], "O46": [9.26, 8.27, 5.68], "O47": [2.71, 5.19, 6.16], "O48": [7.08, 1.91, 0.96], "O49": [8.5, 10.62, 9.13], "O50": [2.2, 10.32, 7.25], "O51": [0.53, 4.55, 7.42], "O52": [0.39, 3.21, 2.02], "O53": [0.66, 7.03, 6.59], "O54": [3.16, 6.91, 3.8], "O55": [2.4, 3.08, 10.89], "O56": [7.64, 10.5, 0.95], "O57": [7.62, 6.35, 1.67], "O58": [9.33, 3.99, 8.99], "O59": [6.92, 3.19, 7.84], "O60": [5.27, 2.46, 3.88], "O61": [7.24, 6.82, 5.12], "O62": [8.61, 6.26, 9.69], "O63": [4.64, 9.01, 7.33], "O64": [10.91, 2.27, 10.65], "O65": [2.31, 8.95, 9.78], "O66": [3.49, 5.1, 2.18], "Si67": [10.14, 1.57, 5.9], "Si68": [4.92, 8.69, 10.79], "Si69": [10.18, 0.81, 3.57], "Si70": [3.12, 10.66, 1.51], "Si71": [9.83, 4.28, 7.47], "Si72": [10.1, 2.67, 1.21], "Si73": [4.06, 10.4, 3.85], "Si74": [8.49, 4.71, 10.17], "Si75": [4.24, 4.56, 6.29], "Si76": [7.34, 8.14, 6.09], "Si77": [5.95, 3.99, 4.05], "Si78": [0.45, 7.12, 0.78], "Si79": [3.76, 2.05, 8.1], "Si80": [3.02, 5.13, 3.75], "Si81": [7.46, 0.29, 4.84], "Si82": [9.49, 7.61, 9.65], "Si83": [1.08, 3.31, 3.5], "Si84": [1.27, 9.93, 10.63], "Si85": [4.96, 1.43, 6.0], "Si86": [3.91, 3.59, 10.72], "Si87": [3.82, 10.33, 7.02], "Si88": [7.53, 2.85, 6.39], "Si89": [4.01, 2.37, 2.79], "Si90": [1.83, 7.37, 9.63], "Si91": [4.12, 6.09, 8.93], "Si92": [8.19, 5.49, 5.26], "Si93": [9.91, 10.19, 8.44], "Si94": [7.82, 0.76, 1.75], "Si95": [9.74, 8.76, 4.12], "Si96": [0.96, 9.08, 2.88], "Si97": [5.79, 8.5, 8.45], "Si98": [8.3, 4.97, 2.28], "Si99": [8.69, 7.56, 1.66], "Si100": [5.88, 3.93, 8.82], "Si101": [3.5, 6.02, 0.91], "Si102": [1.57, 5.78, 7.13], "Si103": [6.31, 3.32, 1.07], "Si104": [1.55, 1.88, 10.25], "Si105": [3.93, 7.98, 2.88], "Si106": [10.0, 7.32, 6.88], "Si107": [7.79, 9.88, 10.4], "Si108": [1.26, 0.34, 7.84], "Si109": [10.73, 6.05, 3.49], "La110": [6.85, 9.4, 3.58]}}, "gap_in_hse06_ev": 4.78, "gap_in_r2scan_ev": 3.81, "levels": [{"charges": "0/−1", "above_valence_edge_in_hse06_ev": 1.0, "below_conduction_edge_in_hse06_ev": 3.77, "above_valence_edge_in_r2scan_ev": 0.55, "notes_on_hse06": ["Here a carrier lies mainly on the film's atoms beyond the defect's first neighbours at charge 0, in a trap that the film has anyway or that the defect made."]}], "states_in_hse06": [{"charge": "0", "unpaired_electrons": 1, "carriers": "some trapped elsewhere in the film", "lowest_of_the_charges_tried_at_fermi_levels": "below 1.00 eV", "formation_energy_in_r2scan_ev": -0.3, "bonds_of_the_added_La": "N at 2.29, O at 2.37, O at 2.44, N at 2.52, N at 2.63, N at 2.95, N at 3.09 Å", "atoms_with_most_spin": [{"atom": "N14", "spin": 0.59, "from_the_added_atom_angstrom": 3.4, "bonds": "Si at 1.64, Si at 1.70 Å"}, {"atom": "N1", "spin": 0.28, "from_the_added_atom_angstrom": 4.6, "bonds": "Si at 1.61, Si at 1.65 Å"}], "other_minima": [{"uncorrected_energy_over_this_in_hse06_ev": 0.06, "unpaired_electrons": 1}], "unpaired_electrons_tried_in_either_method": [1], "starts": {"HSE06": 3, "r²SCAN": 11}, "largest_force_ev_per_angstrom": 0.023, "relaxed_positions_of_atoms_that_moved_over_0.15_angstrom": {"N2": [8.41, 8.33, 3.04], "N11": [10.15, 6.32, 1.8], "N14": [7.0, 9.61, 5.54], "N17": [0.33, 8.75, 1.07], "N22": [10.62, 10.09, 3.66], "N24": [2.4, 9.36, 2.6], "N38": [4.45, 11.11, 5.41], "N41": [6.74, 0.26, 3.3], "N42": [4.89, 9.03, 3.52], "O50": [2.26, 10.41, 7.13], "O61": [7.31, 6.76, 5.31], "Si73": [4.97, 10.68, 3.8], "Si76": [7.5, 8.18, 6.17], "Si85": [5.07, 1.47, 6.1], "Si92": [8.31, 5.41, 5.31], "Si94": [7.64, 0.69, 1.87], "Si96": [0.77, 9.06, 2.71], "Si105": [3.57, 8.19, 2.92], "La110": [6.19, 7.16, 3.27]}}, {"charge": "−1", "unpaired_electrons": 0, "lowest_of_the_charges_tried_at_fermi_levels": "above 1.00 eV", "formation_energy_in_r2scan_ev": 0.24, "correction_included_in_hse06_ev": 0.02, "bonds_of_the_added_La": "N at 2.23, O at 2.34, N at 2.36, O at 2.55, N at 2.76, N at 2.84 Å", "unpaired_electrons_tried_in_either_method": [0], "starts": {"HSE06": 1, "r²SCAN": 7}, "largest_force_ev_per_angstrom": 0.026, "relaxed_positions_of_atoms_that_moved_over_0.15_angstrom": {"N1": [7.09, 7.89, 7.81], "N2": [8.52, 8.41, 2.97], "N7": [9.24, 1.32, 2.16], "N11": [10.19, 6.32, 1.78], "N17": [0.31, 8.76, 1.05], "N24": [2.38, 9.34, 2.56], "N38": [4.43, 11.13, 5.42], "N41": [6.68, 0.32, 3.26], "N42": [4.78, 9.11, 3.54], "O50": [2.27, 10.41, 7.15], "O61": [7.31, 6.77, 5.38], "Si73": [4.93, 10.75, 3.8], "Si76": [7.43, 8.22, 6.27], "Si81": [7.39, 0.15, 4.85], "Si85": [5.09, 1.47, 6.12], "Si94": [7.61, 0.71, 1.86], "Si96": [0.75, 9.06, 2.7], "Si99": [8.88, 7.56, 1.58], "Si105": [3.55, 8.18, 2.91], "La110": [6.36, 7.55, 3.4]}}]}